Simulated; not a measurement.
{"formula": "Sr2MgRhO6", "space_group": "I4/m", "property": "altermagnetism and spin splitting", "method": {"name": "r²SCAN", "program": "dft", "known_error": "Its classing of a given order agreed with a second analysis for all 137 antiferromagnets in our tests, so it is as sure as the calculated order and structure."}, "notes": ["These values belong to the calculated collinear order, which may well not be the real one, and another order would have others.", "The remaining notes are on the crystal's structure and ground state.", "r²SCAN can choose the wrong magnetic order, or give one to a crystal that really has none."], "caution": "The crystal's structure or ground state is in some doubt; see the notes after the results.", "structure": {"cell": {"a": 5.534, "c": 7.922}, "sites": [["Sr", "4d", 0, 0.5, 0.25], ["Mg", "2a", 0, 0, 0], ["Rh", "2b", 0, 0, 0.5], ["O", "4e", 0, 0, 0.2576], ["O", "8h", 0.2241, 0.2914, 0]], "relaxed_in": "r²SCAN", "starting_structure": "a calculated one from the Alexandria database"}, "values": {"is_altermagnet": false, "largest_spin_moment_within_a_sphere_μB": 1.21}, "ground_state": {"method": "r²SCAN", "program": "dft", "energy_above_hull_meV_per_atom": 0, "magnetic_order": "antiferromagnetic"}, "notes_on_the_results": {"notes": ["In the calculated order, spins are parallel out to 5.53 Å, and opposed in all of the Rh–Rh pairs at 5.57 Å and in none at 7.83 Å. The real crystal's pattern can be another.", "It isn't an altermagnet, since a translation takes one spin's atoms to the other's, which makes the two spins' bands the same at every k-point. None of the orders that were searched is one.", "The remaining notes are on the crystal's structure and ground state.", "Without a U, the gap in r²SCAN of a compound with moments on an open d shell can be several times too narrow.", "The ground state leaves out spin–orbit coupling, which is strong on Rh, and can change or remove the moments, and with them the order and any gap."]}}